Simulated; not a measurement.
{"formula": "Sb4As3", "space_group": "R-3m", "property": "optical response and colour of a metal", "method": {"name": "r²SCAN+rVV10", "program": "dft", "known_error": "In our tests on 21 metals, its reflectance near 633 nm missed the measured one by 4 percentage points in the median, but by 19 to 28 in copper, TiN and AuAl₂, and in an earlier test by 38 in VN."}, "notes": ["The spectrum is that of independent particles, without local fields or spin–orbit coupling. The free electrons' damping isn't calculated, but taken as 0.1 eV. The transitions between bands are smeared by 0.1 eV, and their lifetimes, which would smooth peaks and dips, are left out.", "A reflectance is a flat surface's at normal incidence, and the colour is that of its mirror reflection in daylight. They and ε are means over polarisations. The film is free-standing and has that mean ε, and the sunlight is AM1.5G. The sphere is far smaller than the wavelength, and a value for a range is a mean over photon energy.", "Local fields would change ε most for light polarised perpendicular to its layers.", "The lowest plasmon is taken as the first energy at which ε₁ rises through zero with an ε₂ under 2, or under 5 if that zero is sharp. The strongest peak of energy loss can lie far higher. Over 8 eV ε₁ often grazes zero, so the plasmon can be many eV wide, and another zero could have counted. Its energy hasn't been tested against measurement."], "structure": {"cell": {"a": 4.092, "c": 77.257}, "sites": [["Sb", "6c", 0, 0, 0.0316], ["Sb", "6c", 0, 0, 0.1771], ["Sb", "6c", 0, 0, 0.2549], ["Sb", "6c", 0, 0, 0.4581], ["As", "6c", 0, 0, 0.1071], ["As", "6c", 0, 0, 0.3194], ["As", "6c", 0, 0, 0.3941]], "relaxed_in": "r²SCAN+rVV10", "starting_structure": "a calculated one, made by putting other elements into a structure from the Materials Project or the Crystallography Open Database and relaxing it with the learned potential PET-OMat"}, "values": {"unscreened_plasma_energy_of_free_electrons_eV": 2.11, "polarisation_of_plasmon_and_onset": "none, as they are those of the mean ε", "lowest_plasmon_eV": 16.85, "interband_onset_eV": null, "reflectance_percent": {"450 nm": 71, "550 nm": 65, "633 nm": 64, "650 nm": 64}, "permittivity_at_633_nm": {"ε1": 2.3, "ε2": 38}, "interband_ε2": {"0.5 eV": 58, "0.75 eV": 51, "1 eV": 49, "1.25 eV": 47, "1.5 eV": 42, "2 eV": 37, "3 eV": 18, "5 eV": 5.9}, "colour_CIELAB": {"L*": 85, "a*": 0, "b*": -4, "C*": 4}, "sunlight_absorbed_by_an_opaque_piece_percent": 36, "daylight_through_a_10_nm_film_percent": 10, "width_of_hyperbolic_range_eV": 0.0, "absorption_of_a_small_sphere_in_water_um2_per_um3": {"400 to 700 nm": 8.0, "700 to 1350 nm": 2.6}, "mean_interband_ε2_from_800_to_2500_nm": 49}, "ground_state": {"method": "r²SCAN+rVV10", "program": "dft", "energy_above_hull_meV_per_atom": 18, "magnetic_order": "none"}, "notes_on_the_results": {"notes": ["The free electrons' plasma energy is 2.11 eV (2.1 across c and 2.2 along c). The mean ε₁ first rises through zero at 0.20 eV, but with an ε₂ of 126 that is too damped to count as a plasmon. The lowest zero that is sharp, or has little loss, is the plasmon at 16.85 eV.", "The mean ε₂ of the transitions between bands is already over 1 at 0.3 eV, the lowest energy that is looked at, so no onset is given. A clear window, in which it stays under 1 just above the plasmon, is looked for only where the plasmon lies under 5 eV.", "At 633 nm, by axis, ε is −6.9 + 39i across c and 21 + 35i along c. Depending on the polarisation, it reflects 67% across c and 58% along c, a contrast of 9 points.", "The absorption of a small sphere of it in water has no strong, clear peak between 0.5 and 5 eV, but rises to 91 μm² per μm³ by 5 eV. The sphere's plasmon needs ε₁ near −3.5 and a small ε₂.", "From 1.63 eV to 2.44 eV, ε₁ is negative for one polarisation and positive for another. But to count as hyperbolic it has to be larger in size than ε₂ in both, and no such range is 0.05 eV wide. Within that stretch it comes nearest at 2.29 eV, where ε is −9.0 + 34i across c and 12 + 46i along c."]}, "run_times": {"this_property": ["r²SCAN+rVV10 single point with independent-particle optics (14 atoms, 256 k-points, 209 bands, k·p interpolation between the k-points): 70 s on 16 vCPUs (AMD EPYC)."]}}